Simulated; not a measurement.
{"material": "Ru₂Si on H-terminated diamond(111)", "family": "contacts to diamond", "design": {"semiconductor": "diamond", "face": "(111)", "contact": "Ru2Si", "termination": "H"}, "name": "Ru₂Si on H-terminated diamond(111)", "semiconductor": "diamond", "semiconductor_face": "(111)", "contact": "Ru2Si", "contact_structure": "Co₂Si type", "contact_space_group": "Pnma", "spin": "none, so any magnetic order is left out", "terminating_element": "H", "segregated_element": null, "method": "Periodic cells of alternating semiconductor and contact, each with two interfaces and its own orientation of the contact, which takes the strain. The learned potential PET-MAD chose each cell's endings and arrangement. Our DFT code then relaxed all but the semiconductor's middle in r²SCAN (PAW, 480 eV). A barrier joins r²SCAN's Fermi level to the bulk's HSE06 band edges through the electrostatic potential in that middle, with spin–orbit coupling in the valence edge. It and the interface energy are means of the cell's two interfaces. The interface energy is against the bulk semiconductor and the strained contact, whose strain energy is the learned potential's, at the chemical potentials given, which are in the middle of any range that is left free, and against the pure element for any added atoms. That with no reservoir has each cell at the potentials that favour it least, of those that the two crystals allow. A relaxation has settled once its forces are under 0.12 eV/Å and the next step promises under 0.03 eV, or once they are under 0.35 eV/Å and two steps have gained under 0.03 eV.", "check_against_measurements": {"summary": "This method failed its comparison with measurements on such contacts. Against published hole barriers of 38 contacts on bare or terminated diamond, it was 0.62 eV off (root mean square), and 0.31 eV too high on average. The difference between two contacts or terminations was 0.66 eV off, which ties with the 0.67 eV of predicting none. Compounds and interface energies are unchecked. That comparison came before terminated faces were made to keep their order, and a rerun of most of those cases was no better. The calculated gap is 5.30 eV, against a measured 5.47 (as quoted by Baumann and Nemanich, Journal of Applied Physics 83, 2072, 1998). So these values are this method's, and aren't known to be a real contact's.", "properties": {}}, "notes": ["every interface is clean and at 0 K; the search lets the outer 3 to 4 Å of each crystal mix, which for a reactive metal can take up most or all of the contact, as that may be only 11 Å thick", "the search is short and can miss the lowest arrangement, and the barriers have no image lowering or band bending", "the k-mesh is shifted to leave out the zone's centre, so states at a band's very edge aren't sampled; a negative barrier means that the Fermi level lies in the band, and its size is rough", "VASP supplied the band edges' small steps from the k-mesh to the true extrema, and the spin–orbit shift", "each face has one terminating atom for each of its outer atoms, and the search favoured arrangements that keep that layer on it under the contact"], "caution": "Some of these results are doubtful; see the notes after them.", "electron_barrier_eV": 4.77, "hole_barrier_eV": 0.52, "hse06_band_gap_eV": 5.3, "interface_energy_J_per_m2": 0.65, "interface_energy_with_no_reservoir_J_per_m2": 0.98, "values_are": "means over the cells", "cells_without_a_result": 0, "barrier_standard_error_eV": 0.1, "barrier_standard_error_is": "from the 0.14 eV by which such a contact's cells usually scatter", "chemical_potentials_against_the_elements_eV": {"C": 0.0, "Ru": -0.3, "Si": -0.6}, "cells": [{"contact_face": "(011)", "contact_strains_percent": [3.7, -4.3], "area_angstrom2": 43.9, "formula": "C176H16Ru26Si16", "electron_barrier_eV": 4.77, "hole_barrier_eV": 0.52, "interface_energy_J_per_m2": 0.65, "k_mesh": [6, 4, 1], "largest_force_eV_per_angstrom": 0.152, "relaxation_settled": true, "thickest_mixed_layer_angstrom": 0.0, "contact_atoms": 42, "contact_atoms_over_3.6_angstrom_from_the_semiconductors": 39, "structure_from_the_learned_potential": {"lattice_angstrom": [[5.035, 0.0, 0.0], [0.0, 8.722, 0.0], [-1.249, 3.689, 39.591]], "species": ["Ru", "Ru", "Ru", "Ru", "Si", "Ru", "Si", "Ru", "Si", "Si", "Ru", "H", "H", "H", "H", "H", "H", "H", "H", "C", "C", "C", "C", "C", "C", "C", "C", "C", "C", "C", "C", "C", "C", "C", "C", "C", "C", "C", "C", "C", "C", "C", "C", "C", "C", "C", "C", "C", "C", "C", "C", "C", "C", "C", "C", "C", "C", "C", "C", "C", "C", "C", "C", "C", "C", "C", "C", "C", "C", "C", "C", "C", "C", "C", "C", "C", "C", "C", "C", "C", "C", "C", "C", "C", "C", "C", "C", "C", "C", "C", "C", "C", "C", "C", "C", "C", "C", "C", "C", "C", "C", "C", "C", "C", "C", "C", "C", "C", "C", "C", "C", "C", "C", "C", "C", "C", "C", "C", "C", "C", "C", "C", "C", "C", "C", "C", "C", "C", "C", "C", "C", "C", "C", "C", "C", "C", "C", "C", "C", "C", "C", "C", "C", "C", "C", "C", "C", "C", "C", "C", "C", "C", "C", "C", "C", "C", "C", "C", "C", "C", "C", "C", "C", "C", "C", "C", "C", "C", "C", "C", "C", "C", "C", "C", "C", "C", "C", "C", "C", "C", "C", "C", "C", "C", "C", "C", "C", "C", "C", "C", "C", "C", "C", "C", "C", "H", "H", "H", "H", "H", "H", "H", "H", "Ru", "Si", "Si", "Ru", "Si", "Ru", "Si", "Ru", "Ru", "Ru", "Ru", "Ru", "Ru", "Si", "Si", "Si", "Si", "Ru", "Ru", "Ru", "Ru", "Ru", "Ru", "Ru", "Ru", "Si", "Si", "Si", "Si", "Ru", "Ru"], "cartesian_positions_angstrom": [[4.886, 6.528, -16.443], [2.299, 2.13, -16.244], [2.374, 7.014, -16.269], [4.762, 2.671, -16.157], [3.843, 4.626, -15.15], [0.627, 0.195, -15.039], [3.271, 0.146, -15.07], [1.42, 4.642, -14.98], [1.058, 2.397, -14.22], [1.328, 6.877, -14.093], [3.805, 6.638, -13.964], [3.776, 6.524, -11.625], [2.52, 4.356, -11.61], [2.523, -0.004, -11.599], [0.015, 4.361, -11.612], [0.012, -0.001, -11.6], [3.784, 2.184, -11.604], [1.268, 2.174, -11.597], [1.263, 6.522, -11.592], [2.524, -0.005, -10.5], [0.008, -0.006, -10.501], [3.783, 6.538, -10.498], [2.525, 4.354, -10.51], [5.043, 4.355, -10.512], [3.784, 2.173, -10.504], [1.265, 6.535, -10.493], [1.266, 2.172, -10.496], [3.785, 5.08, -10.028], [3.785, 0.72, -10.015], [2.524, 7.263, -10.017], [5.044, 7.262, -10.016], [0.007, 2.903, -10.023], [1.266, 0.719, -10.014], [2.524, 2.904, -10.021], [1.266, 5.079, -10.021], [3.783, 0.718, -8.473], [3.782, 5.083, -8.478], [5.04, 7.263, -8.472], [2.526, 7.265, -8.472], [1.265, 0.721, -8.472], [5.041, 2.899, -8.479], [2.523, 2.9, -8.476], [1.267, 5.083, -8.477], [1.265, 7.988, -7.963], [3.784, 7.988, -7.957], [2.525, 5.812, -7.96], [2.526, 1.447, -7.955], [5.041, 5.81, -7.961], [5.04, 1.448, -7.954], [1.262, 3.628, -7.958], [3.783, 3.628, -7.962], [0.001, 5.81, -6.418], [2.52, 1.451, -6.413], [1.263, 7.989, -6.423], [5.036, 1.447, -6.412], [2.524, 5.814, -6.417], [3.782, 7.985, -6.416], [3.785, 3.63, -6.416], [1.264, 3.635, -6.415], [3.78, 2.176, -5.9], [3.781, 6.535, -5.902], [5.042, -0.008, -5.907], [1.261, 2.179, -5.905], [1.262, 6.535, -5.912], [2.521, 8.715, -5.911], [5.042, 4.36, -5.901], [2.525, 4.358, -5.906], [3.78, 2.18, -4.36], [-0.001, 8.718, -4.368], [1.258, 2.181, -4.362], [3.78, 6.54, -4.364], [1.259, 6.543, -4.37], [2.518, -0.003, -4.369], [2.522, 4.36, -4.365], [0.001, 4.358, -4.362], [3.78, 5.087, -3.853], [1.261, 5.088, -3.857], [0.001, 7.267, -3.852], [3.777, 0.724, -3.854], [2.522, 7.266, -3.854], [1.259, 0.723, -3.857], [0.001, 2.907, -3.85], [2.52, 2.906, -3.854], [3.777, 5.088, -2.313], [1.259, 5.088, -2.313], [0.0, 7.268, -2.313], [3.777, 0.727, -2.313], [2.518, 7.268, -2.313], [1.259, 0.727, -2.313], [0.0, 2.907, -2.313], [2.518, 2.907, -2.313], [0.0, 5.814, -1.799], [2.518, 5.814, -1.799], [1.259, 7.995, -1.799], [0.0, 1.454, -1.799], [3.777, 7.995, -1.799], [2.518, 1.454, -1.799], [1.259, 3.634, -1.799], [3.777, 3.634, -1.799], [0.0, 5.814, -0.257], [2.518, 5.814, -0.257], [1.259, 7.995, -0.257], [0.0, 1.454, -0.257], [3.777, 7.995, -0.257], [2.518, 1.454, -0.257], [1.259, 3.634, -0.257], [3.777, 3.634, -0.257], [1.259, 6.541, 0.257], [3.777, 6.541, 0.257], [2.518, 8.722, 0.257], [1.259, 2.18, 0.257], [0.0, 0.0, 0.257], [3.777, 2.18, 0.257], [2.518, 4.361, 0.257], [0.0, 4.361, 0.257], [1.259, 6.541, 1.799], [3.777, 6.541, 1.799], [2.518, 8.722, 1.799], [1.259, 2.18, 1.799], [0.0, 0.0, 1.799], [3.777, 2.18, 1.799], [2.518, 4.361, 1.799], [0.0, 4.361, 1.799], [2.518, 7.268, 2.313], [0.0, 7.268, 2.313], [3.777, 0.727, 2.313], [2.518, 2.907, 2.313], [1.259, 0.727, 2.313], [0.0, 2.907, 2.313], [3.777, 5.088, 2.313], [1.259, 5.088, 2.313], [2.515, 7.267, 3.854], [-0.001, 7.266, 3.853], [3.772, 0.728, 3.855], [2.515, 2.905, 3.855], [1.26, 0.729, 3.858], [-0.004, 2.906, 3.852], [3.773, 5.085, 3.857], [1.255, 5.088, 3.854], [-0.004, 5.814, 4.362], [2.515, 5.814, 4.367], [-0.002, 1.453, 4.365], [1.255, 3.632, 4.368], [2.517, 1.455, 4.371], [1.256, 7.994, 4.366], [3.774, 3.631, 4.365], [3.776, 7.994, 4.364], [2.517, 5.816, 5.907], [-0.003, 5.814, 5.901], [1.258, 7.994, 5.907], [2.519, 1.454, 5.909], [-0.001, 1.456, 5.905], [3.776, 7.995, 5.906], [3.776, 3.636, 5.906], [1.256, 3.636, 5.91], [3.778, 6.54, 6.417], [2.517, 4.362, 6.416], [1.256, 6.538, 6.416], [2.517, -0.0, 6.415], [-0.002, 4.364, 6.418], [-0.001, 8.724, 6.413], [3.777, 2.182, 6.421], [1.259, 2.18, 6.418], [3.774, 6.54, 7.96], [2.514, 4.359, 7.957], [2.516, 8.721, 7.955], [5.035, 8.723, 7.956], [1.256, 6.542, 7.96], [-0.001, 4.36, 7.96], [3.775, 2.187, 7.963], [1.255, 2.188, 7.96], [2.516, 7.27, 8.475], [3.774, 5.085, 8.474], [1.259, 0.731, 8.471], [1.256, 5.087, 8.478], [3.774, 0.729, 8.474], [2.514, 2.91, 8.474], [5.031, 7.269, 8.478], [5.034, 2.91, 8.478], [2.514, 7.269, 10.016], [1.258, 0.729, 10.017], [2.516, 2.911, 10.016], [1.254, 5.089, 10.022], [3.772, 5.088, 10.021], [3.776, 0.728, 10.02], [5.033, 2.911, 10.019], [-0.003, 7.266, 10.026], [2.513, 5.815, 10.487], [-0.004, 5.813, 10.495], [2.516, 1.458, 10.499], [3.774, 7.994, 10.504], [3.774, 3.636, 10.514], [5.036, 1.457, 10.504], [1.255, 7.997, 10.494], [1.257, 3.636, 10.507], [2.515, 5.821, 11.586], [2.517, 1.45, 11.601], [3.772, 7.993, 11.604], [3.766, 3.639, 11.615], [0.004, 1.445, 11.605], [1.266, 3.638, 11.607], [1.259, 8.0, 11.594], [-0.007, 5.813, 11.622], [0.044, 5.856, 13.947], [2.61, 5.615, 14.073], [2.332, 1.376, 14.197], [2.691, 7.855, 14.96], [4.542, 3.631, 15.048], [1.903, 3.576, 15.017], [0.074, 7.874, 15.13], [0.995, 1.105, 16.13], [3.644, 5.484, 16.253], [3.566, 1.643, 16.23], [1.122, 5.97, 16.422], [4.36, 7.921, 17.381], [0.253, 3.473, 17.357], [2.631, 3.647, 17.402], [2.004, 8.009, 17.368], [0.093, 5.742, 18.59], [4.618, 1.389, 18.552], [2.742, 5.985, 18.71], [2.018, 1.578, 18.601], [3.711, 3.501, 19.629], [0.965, 7.874, 19.576], [1.193, 3.964, 19.941], [3.484, 8.308, 19.998], [4.535, 5.882, 20.972], [0.224, 1.476, 20.863], [2.611, 1.722, 20.978], [2.099, 6.076, 21.019], [0.113, 3.816, 22.169], [4.528, 8.177, 22.201], [2.768, 3.989, 22.209], [1.848, 8.264, 22.191]]}, "structure_relaxed_in_r2scan": {"lattice_angstrom": [[5.035, 0.0, 0.0], [0.0, 8.722, 0.0], [-1.237, 3.749, 39.655]], "species": ["Ru", "Ru", "Ru", "Ru", "Si", "Ru", "Si", "Ru", "Si", "Si", "Ru", "H", "H", "H", "H", "H", "H", "H", "H", "C", "C", "C", "C", "C", "C", "C", "C", "C", "C", "C", "C", "C", "C", "C", "C", "C", "C", "C", "C", "C", "C", "C", "C", "C", "C", "C", "C", "C", "C", "C", "C", "C", "C", "C", "C", "C", "C", "C", "C", "C", "C", "C", "C", "C", "C", "C", "C", "C", "C", "C", "C", "C", "C", "C", "C", "C", "C", "C", "C", "C", "C", "C", "C", "C", "C", "C", "C", "C", "C", "C", "C", "C", "C", "C", "C", "C", "C", "C", "C", "C", "C", "C", "C", "C", "C", "C", "C", "C", "C", "C", "C", "C", "C", "C", "C", "C", "C", "C", "C", "C", "C", "C", "C", "C", "C", "C", "C", "C", "C", "C", "C", "C", "C", "C", "C", "C", "C", "C", "C", "C", "C", "C", "C", "C", "C", "C", "C", "C", "C", "C", "C", "C", "C", "C", "C", "C", "C", "C", "C", "C", "C", "C", "C", "C", "C", "C", "C", "C", "C", "C", "C", "C", "C", "C", "C", "C", "C", "C", "C", "C", "C", "C", "C", "C", "C", "C", "C", "C", "C", "C", "C", "C", "C", "C", "C", "H", "H", "H", "H", "H", "H", "H", "H", "Ru", "Si", "Si", "Ru", "Si", "Ru", "Si", "Ru", "Ru", "Ru", "Ru", "Ru", "Ru", "Si", "Si", "Si", "Si", "Ru", "Ru", "Ru", "Ru", "Ru", "Ru", "Ru", "Ru", "Si", "Si", "Si", "Si", "Ru", "Ru"], "cartesian_positions_angstrom": [[4.882, 6.542, -16.475], [2.303, 2.111, -16.319], [2.349, 6.976, -16.315], [4.756, 2.642, -16.229], [3.856, 4.633, -15.203], [0.64, 0.192, -15.098], [3.275, 0.118, -15.132], [1.407, 4.608, -15.059], [1.054, 2.383, -14.284], [1.308, 6.849, -14.134], [3.794, 6.65, -14.015], [3.778, 6.543, -11.639], [2.516, 4.362, -11.618], [2.519, 0.001, -11.619], [0.001, 4.362, -11.619], [-0.0, 0.003, -11.619], [3.777, 2.181, -11.62], [1.26, 2.179, -11.611], [1.262, 6.534, -11.608], [2.519, 0.001, -10.517], [-0.001, 0.002, -10.517], [3.778, 6.544, -10.512], [2.517, 4.363, -10.517], [5.036, 4.363, -10.518], [3.778, 2.183, -10.518], [1.26, 6.539, -10.506], [1.26, 2.18, -10.508], [3.777, 5.09, -10.033], [3.777, 0.729, -10.031], [2.518, 7.27, -10.03], [5.036, 7.271, -10.03], [0.001, 2.909, -10.028], [1.259, 0.726, -10.028], [2.519, 2.908, -10.029], [1.258, 5.087, -10.023], [3.777, 0.728, -8.48], [3.777, 5.09, -8.476], [5.035, 7.271, -8.475], [2.52, 7.271, -8.475], [1.26, 0.725, -8.479], [5.037, 2.904, -8.478], [2.52, 2.905, -8.478], [1.26, 5.088, -8.474], [1.26, 7.995, -7.963], [3.778, 7.996, -7.964], [2.519, 5.818, -7.963], [2.518, 1.451, -7.963], [5.036, 5.817, -7.964], [5.036, 1.45, -7.964], [1.261, 3.633, -7.963], [3.779, 3.634, -7.966], [0.001, 5.815, -6.422], [2.519, 1.453, -6.422], [1.259, 7.993, -6.42], [5.037, 1.453, -6.422], [2.519, 5.816, -6.422], [3.776, 7.996, -6.423], [3.776, 3.636, -6.423], [1.26, 3.632, -6.421], [3.778, 2.182, -5.91], [3.778, 6.543, -5.91], [5.035, -0.001, -5.91], [1.26, 2.179, -5.907], [1.259, 6.542, -5.907], [2.517, 8.72, -5.908], [5.036, 4.362, -5.909], [2.517, 4.364, -5.907], [3.777, 2.179, -4.368], [0.0, 8.722, -4.368], [1.259, 2.181, -4.365], [3.777, 6.542, -4.368], [1.259, 6.543, -4.365], [2.518, 0.001, -4.367], [2.518, 4.361, -4.365], [-0.0, 4.36, -4.367], [3.777, 5.089, -3.854], [1.258, 5.089, -3.854], [-0.001, 7.27, -3.854], [3.777, 0.727, -3.854], [2.519, 7.27, -3.854], [1.259, 0.727, -3.854], [-0.002, 2.907, -3.854], [2.519, 2.907, -3.854], [3.777, 5.088, -2.313], [1.259, 5.088, -2.313], [0.0, 7.268, -2.313], [3.777, 0.727, -2.313], [2.518, 7.268, -2.313], [1.259, 0.727, -2.313], [0.0, 2.907, -2.313], [2.518, 2.907, -2.313], [0.0, 5.814, -1.799], [2.518, 5.814, -1.799], [1.259, 7.995, -1.799], [0.0, 1.454, -1.799], [3.777, 7.995, -1.799], [2.518, 1.454, -1.799], [1.259, 3.634, -1.799], [3.777, 3.634, -1.799], [0.0, 5.814, -0.257], [2.518, 5.814, -0.257], [1.259, 7.995, -0.257], [0.0, 1.454, -0.257], [3.777, 7.995, -0.257], [2.518, 1.454, -0.257], [1.259, 3.634, -0.257], [3.777, 3.634, -0.257], [1.259, 6.541, 0.257], [3.777, 6.541, 0.257], [2.518, 8.722, 0.257], [1.259, 2.18, 0.257], [0.0, 0.0, 0.257], [3.777, 2.18, 0.257], [2.518, 4.361, 0.257], [0.0, 4.361, 0.257], [1.259, 6.541, 1.799], [3.777, 6.541, 1.799], [2.518, 8.722, 1.799], [1.259, 2.18, 1.799], [0.0, 0.0, 1.799], [3.777, 2.18, 1.799], [2.518, 4.361, 1.799], [0.0, 4.361, 1.799], [2.518, 7.268, 2.313], [0.0, 7.268, 2.313], [3.777, 0.727, 2.313], [2.518, 2.907, 2.313], [1.259, 0.727, 2.313], [0.0, 2.907, 2.313], [3.777, 5.088, 2.313], [1.259, 5.088, 2.313], [2.517, 7.266, 3.854], [-0.001, 7.266, 3.853], [3.777, 0.726, 3.854], [2.517, 2.908, 3.854], [1.258, 0.726, 3.854], [-0.0, 2.908, 3.854], [3.777, 5.086, 3.853], [1.258, 5.087, 3.853], [-0.0, 5.813, 4.369], [2.517, 5.812, 4.365], [-0.0, 1.454, 4.367], [1.258, 3.635, 4.367], [2.517, 1.454, 4.364], [1.258, 7.994, 4.366], [3.776, 3.634, 4.366], [3.776, 7.994, 4.365], [2.518, 5.813, 5.906], [0.001, 5.813, 5.911], [1.26, 7.994, 5.908], [2.518, 1.455, 5.906], [0.0, 1.455, 5.909], [3.777, 7.995, 5.907], [3.778, 3.634, 5.907], [1.26, 3.634, 5.908], [3.776, 6.541, 6.421], [2.519, 4.361, 6.421], [1.26, 6.541, 6.422], [2.518, 0.002, 6.422], [0.001, 4.36, 6.422], [0.001, 8.722, 6.42], [3.777, 2.182, 6.422], [1.259, 2.181, 6.422], [3.777, 6.541, 7.963], [2.518, 4.361, 7.964], [2.517, 8.723, 7.963], [5.035, 8.722, 7.963], [1.258, 6.541, 7.964], [-0.0, 4.359, 7.963], [3.777, 2.181, 7.963], [1.259, 2.18, 7.963], [2.517, 7.27, 8.474], [3.778, 5.088, 8.472], [1.258, 0.727, 8.478], [1.257, 5.087, 8.473], [3.777, 0.728, 8.477], [2.518, 2.908, 8.476], [5.035, 7.267, 8.476], [5.036, 2.906, 8.478], [2.518, 7.27, 10.024], [1.259, 0.727, 10.028], [2.517, 2.906, 10.026], [1.259, 5.084, 10.028], [3.777, 5.086, 10.028], [3.778, 0.727, 10.027], [5.037, 2.906, 10.027], [0.001, 7.269, 10.032], [2.518, 5.816, 10.502], [0.001, 5.814, 10.51], [2.518, 1.453, 10.509], [3.776, 7.994, 10.516], [3.778, 3.631, 10.513], [5.037, 1.453, 10.515], [1.261, 7.995, 10.517], [1.259, 3.632, 10.515], [2.518, 5.818, 11.604], [2.515, 1.455, 11.611], [3.774, 7.994, 11.617], [3.777, 3.636, 11.615], [0.002, 1.452, 11.617], [1.258, 3.635, 11.616], [1.261, 7.995, 11.619], [-0.001, 5.816, 11.64], [0.036, 5.814, 13.964], [2.585, 5.62, 14.089], [2.336, 1.364, 14.234], [2.689, 7.862, 15.01], [4.555, 3.629, 15.081], [1.921, 3.554, 15.049], [0.102, 7.834, 15.151], [1.002, 1.105, 16.178], [3.629, 5.492, 16.266], [3.584, 1.636, 16.269], [1.126, 5.927, 16.421], [4.404, 7.884, 17.413], [0.254, 3.494, 17.405], [2.648, 3.647, 17.409], [2.02, 7.987, 17.388], [0.115, 5.774, 18.613], [4.551, 1.4, 18.565], [2.732, 5.987, 18.731], [1.966, 1.586, 18.62], [3.657, 3.505, 19.636], [1.002, 7.897, 19.613], [1.139, 3.99, 19.967], [3.52, 8.32, 19.991], [4.484, 5.909, 20.983], [0.215, 1.509, 20.873], [2.632, 1.722, 20.989], [2.032, 6.096, 21.039], [0.131, 3.849, 22.196], [4.54, 8.23, 22.216], [2.772, 4.002, 22.199], [1.887, 8.334, 22.191]]}}, {"contact_face": "(011)", "contact_strains_percent": [3.7, -4.3], "area_angstrom2": 43.9, "formula": "C176H16Ru26Si16", "electron_barrier_eV": 4.77, "hole_barrier_eV": 0.52, "interface_energy_J_per_m2": 0.65, "k_mesh": [6, 4, 1], "largest_force_eV_per_angstrom": 0.225, "relaxation_settled": true, "thickest_mixed_layer_angstrom": 0.0, "contact_atoms": 42, "contact_atoms_over_3.6_angstrom_from_the_semiconductors": 39, "structure_from_the_learned_potential": {"lattice_angstrom": [[5.035, 0.0, 0.0], [0.0, 8.722, 0.0], [-1.298, -0.987, 39.57]], "species": ["Ru", "Ru", "Ru", "Ru", "Si", "Ru", "Si", "Ru", "Si", "Si", "Ru", "H", "H", "H", "H", "H", "H", "H", "H", "C", "C", "C", "C", "C", "C", "C", "C", "C", "C", "C", "C", "C", "C", "C", "C", "C", "C", "C", "C", "C", "C", "C", "C", "C", "C", "C", "C", "C", "C", "C", "C", "C", "C", "C", "C", "C", "C", "C", "C", "C", "C", "C", "C", "C", "C", "C", "C", "C", "C", "C", "C", "C", "C", "C", "C", "C", "C", "C", "C", "C", "C", "C", "C", "C", "C", "C", "C", "C", "C", "C", "C", "C", "C", "C", "C", "C", "C", "C", "C", "C", "C", "C", "C", "C", "C", "C", "C", "C", "C", "C", "C", "C", "C", "C", "C", "C", "C", "C", "C", "C", "C", "C", "C", "C", "C", "C", "C", "C", "C", "C", "C", "C", "C", "C", "C", "C", "C", "C", "C", "C", "C", "C", "C", "C", "C", "C", "C", "C", "C", "C", "C", "C", "C", "C", "C", "C", "C", "C", "C", "C", "C", "C", "C", "C", "C", "C", "C", "C", "C", "C", "C", "C", "C", "C", "C", "C", "C", "C", "C", "C", "C", "C", "C", "C", "C", "C", "C", "C", "C", "C", "C", "C", "C", "C", "C", "H", "H", "H", "H", "H", "H", "H", "H", "Ru", "Si", "Si", "Si", "Ru", "Ru", "Si", "Ru", "Ru", "Ru", "Ru", "Ru", "Ru", "Si", "Si", "Si", "Si", "Ru", "Ru", "Ru", "Ru", "Ru", "Ru", "Ru", "Ru", "Si", "Si", "Si", "Si", "Ru", "Ru"], "cartesian_positions_angstrom": [[3.933, 4.542, -16.427], [1.494, 0.222, -16.226], [1.411, 4.06, -16.255], [4.067, 8.4, -16.141], [4.983, 6.444, -15.133], [3.158, 2.154, -15.022], [0.52, 2.207, -15.048], [2.367, 6.43, -14.965], [2.744, 8.671, -14.204], [2.454, 4.192, -14.078], [5.015, 4.425, -13.947], [0.002, 4.353, -11.619], [3.773, 6.54, -11.606], [1.265, 6.538, -11.604], [5.038, 8.723, -11.61], [1.272, 2.168, -11.6], [3.769, 2.172, -11.61], [2.523, 8.718, -11.611], [2.519, 4.352, -11.585], [3.777, 6.542, -10.506], [1.257, 6.542, -10.504], [5.035, 8.715, -10.509], [3.776, 2.171, -10.511], [1.262, 2.167, -10.501], [2.518, 8.717, -10.509], [2.517, 4.354, -10.486], [5.032, 4.352, -10.489], [3.776, 5.088, -10.021], [-0.001, 7.266, -10.015], [1.256, 5.087, -10.02], [0.001, 2.893, -10.024], [2.518, 7.266, -10.018], [1.259, 0.715, -10.016], [3.777, 0.719, -10.018], [2.52, 2.896, -10.019], [3.776, 5.083, -8.471], [0.0, 7.258, -8.469], [1.258, 5.085, -8.47], [2.514, 7.264, -8.472], [1.26, 0.722, -8.468], [0.002, 2.902, -8.472], [2.517, 2.908, -8.472], [3.777, 0.722, -8.469], [5.034, 5.804, -7.955], [5.037, 1.447, -7.955], [2.519, 5.811, -7.959], [3.776, 7.987, -7.961], [3.779, 3.629, -7.957], [1.256, 7.989, -7.958], [2.518, 1.454, -7.96], [1.258, 3.632, -7.955], [5.036, 5.816, -6.417], [0.001, 1.445, -6.415], [3.776, 7.986, -6.422], [2.519, 5.817, -6.42], [3.776, 3.633, -6.416], [1.26, 7.989, -6.42], [1.259, 3.634, -6.415], [2.518, 1.445, -6.42], [1.259, 6.537, -5.901], [-0.0, 4.362, -5.905], [2.518, 4.364, -5.905], [3.778, 6.537, -5.9], [-0.001, -0.011, -5.904], [2.52, 8.713, -5.906], [3.778, 2.176, -5.908], [1.259, 2.177, -5.906], [1.263, 6.542, -4.362], [2.515, 4.364, -4.364], [3.779, 6.538, -4.362], [5.032, 4.358, -4.365], [2.518, -0.005, -4.367], [3.772, 2.175, -4.366], [-0.002, -0.006, -4.363], [1.253, 2.174, -4.363], [3.776, 5.085, -3.848], [1.254, 5.087, -3.852], [0.002, 7.262, -3.849], [3.776, 0.722, -3.849], [2.523, 7.265, -3.849], [1.258, 0.718, -3.85], [-0.006, 2.906, -3.85], [2.514, 2.908, -3.853], [3.777, 5.088, -2.313], [1.259, 5.088, -2.313], [0.0, 7.268, -2.313], [3.777, 0.727, -2.313], [2.518, 7.268, -2.313], [1.259, 0.727, -2.313], [0.0, 2.907, -2.313], [2.518, 2.907, -2.313], [0.0, 5.814, -1.799], [2.518, 5.814, -1.799], [1.259, 7.995, -1.799], [0.0, 1.454, -1.799], [3.777, 7.995, -1.799], [2.518, 1.454, -1.799], [1.259, 3.634, -1.799], [3.777, 3.634, -1.799], [0.0, 5.814, -0.257], [2.518, 5.814, -0.257], [1.259, 7.995, -0.257], [0.0, 1.454, -0.257], [3.777, 7.995, -0.257], [2.518, 1.454, -0.257], [1.259, 3.634, -0.257], [3.777, 3.634, -0.257], [1.259, 6.541, 0.257], [3.777, 6.541, 0.257], [2.518, 8.722, 0.257], [1.259, 2.18, 0.257], [0.0, 0.0, 0.257], [3.777, 2.18, 0.257], [2.518, 4.361, 0.257], [0.0, 4.361, 0.257], [1.259, 6.541, 1.799], [3.777, 6.541, 1.799], [2.518, 8.722, 1.799], [1.259, 2.18, 1.799], [0.0, 0.0, 1.799], [3.777, 2.18, 1.799], [2.518, 4.361, 1.799], [0.0, 4.361, 1.799], [2.518, 7.268, 2.313], [0.0, 7.268, 2.313], [3.777, 0.727, 2.313], [2.518, 2.907, 2.313], [1.259, 0.727, 2.313], [0.0, 2.907, 2.313], [3.777, 5.088, 2.313], [1.259, 5.088, 2.313], [2.52, 7.268, 3.851], [0.002, 7.27, 3.848], [3.779, 0.727, 3.85], [2.521, 2.908, 3.851], [1.262, 0.728, 3.852], [0.001, 2.908, 3.85], [3.779, 5.088, 3.849], [1.261, 5.088, 3.85], [0.002, 1.453, 4.365], [2.521, 5.813, 4.359], [2.521, 1.454, 4.364], [1.261, 7.995, 4.36], [3.779, 3.636, 4.367], [1.26, 3.634, 4.364], [0.001, 5.815, 4.363], [3.778, 7.995, 4.365], [0.002, 1.452, 5.904], [2.523, 1.458, 5.904], [3.78, 3.63, 5.905], [2.522, 5.816, 5.899], [0.002, 5.815, 5.903], [1.261, 7.998, 5.899], [1.264, 3.632, 5.903], [3.781, 7.996, 5.904], [5.039, 8.723, 6.418], [3.779, 6.544, 6.419], [1.262, 6.544, 6.413], [2.521, 0.003, 6.416], [1.261, 2.179, 6.422], [3.782, 2.181, 6.419], [2.522, 4.364, 6.416], [0.002, 4.36, 6.416], [1.262, 6.543, 7.952], [2.521, 8.725, 7.956], [0.005, 8.721, 7.956], [3.777, 6.542, 7.959], [1.262, 2.18, 7.962], [2.522, 4.364, 7.955], [3.778, 2.18, 7.957], [0.003, 4.359, 7.957], [2.517, 7.272, 8.468], [0.004, 7.268, 8.472], [3.781, 0.727, 8.47], [3.781, 5.088, 8.468], [0.002, 2.905, 8.467], [1.262, 5.088, 8.463], [1.262, 0.726, 8.469], [2.52, 2.91, 8.468], [3.779, 5.09, 10.015], [3.78, 0.727, 10.015], [2.521, 7.268, 10.017], [0.003, 7.267, 10.023], [1.263, 5.091, 10.012], [0.002, 2.906, 10.015], [2.521, 2.908, 10.015], [1.26, 0.726, 10.02], [3.779, 7.993, 10.495], [2.521, 5.816, 10.502], [0.003, 5.811, 10.504], [1.264, 7.995, 10.495], [3.78, 3.637, 10.496], [5.038, 1.453, 10.503], [2.519, 1.454, 10.502], [1.26, 3.639, 10.499], [3.785, 7.989, 11.595], [2.531, 5.817, 11.602], [-0.004, 5.814, 11.604], [3.784, 3.638, 11.598], [5.033, 1.456, 11.602], [2.527, 1.454, 11.602], [1.26, 3.636, 11.599], [1.266, 7.993, 11.624], [1.2, 7.935, 13.949], [3.674, 8.176, 14.077], [3.971, 3.694, 14.198], [1.744, 1.433, 15.045], [3.599, 5.937, 14.961], [4.386, 1.492, 15.017], [1.178, 5.916, 15.132], [0.252, 3.963, 16.142], [2.64, 8.306, 16.254], [2.715, 3.426, 16.215], [0.127, 7.822, 16.427], [0.994, 1.596, 17.357], [1.92, 5.866, 17.383], [4.276, 5.783, 17.369], [3.648, 1.419, 17.401], [1.66, 3.679, 18.546], [1.152, 8.047, 18.593], [4.252, 3.484, 18.597], [3.537, 7.799, 18.712], [0.278, 5.908, 19.575], [2.561, 1.561, 19.632], [2.795, 5.476, 19.999], [0.044, 1.102, 19.938], [1.017, 3.582, 20.856], [1.737, 7.902, 20.97], [4.18, 7.7, 21.021], [3.667, 3.335, 20.977], [1.755, 5.601, 22.2], [1.132, 1.246, 22.164], [4.435, 5.511, 22.188], [3.513, 1.061, 22.21]]}, "structure_relaxed_in_r2scan": {"lattice_angstrom": [[5.035, 0.0, 0.0], [0.0, 8.722, 0.0], [-1.303, -1.017, 39.602]], "species": ["Ru", "Ru", "Ru", "Ru", "Si", "Ru", "Si", "Ru", "Si", "Si", "Ru", "H", "H", "H", "H", "H", "H", "H", "H", "C", "C", "C", "C", "C", "C", "C", "C", "C", "C", "C", "C", "C", "C", "C", "C", "C", "C", "C", "C", "C", "C", "C", "C", "C", "C", "C", "C", "C", "C", "C", "C", "C", "C", "C", "C", "C", "C", "C", "C", "C", "C", "C", "C", "C", "C", "C", "C", "C", "C", "C", "C", "C", "C", "C", "C", "C", "C", "C", "C", "C", "C", "C", "C", "C", "C", "C", "C", "C", "C", "C", "C", "C", "C", "C", "C", "C", "C", "C", "C", "C", "C", "C", "C", "C", "C", "C", "C", "C", "C", "C", "C", "C", "C", "C", "C", "C", "C", "C", "C", "C", "C", "C", "C", "C", "C", "C", "C", "C", "C", "C", "C", "C", "C", "C", "C", "C", "C", "C", "C", "C", "C", "C", "C", "C", "C", "C", "C", "C", "C", "C", "C", "C", "C", "C", "C", "C", "C", "C", "C", "C", "C", "C", "C", "C", "C", "C", "C", "C", "C", "C", "C", "C", "C", "C", "C", "C", "C", "C", "C", "C", "C", "C", "C", "C", "C", "C", "C", "C", "C", "C", "C", "C", "C", "C", "C", "H", "H", "H", "H", "H", "H", "H", "H", "Ru", "Si", "Si", "Si", "Ru", "Ru", "Si", "Ru", "Ru", "Ru", "Ru", "Ru", "Ru", "Si", "Si", "Si", "Si", "Ru", "Ru", "Ru", "Ru", "Ru", "Ru", "Ru", "Ru", "Si", "Si", "Si", "Si", "Ru", "Ru"], "cartesian_positions_angstrom": [[3.937, 4.517, -16.417], [1.481, 0.226, -16.258], [1.435, 4.084, -16.255], [4.063, 8.417, -16.169], [4.965, 6.423, -15.143], [3.143, 2.145, -15.039], [0.509, 2.221, -15.071], [2.379, 6.451, -14.997], [2.73, 8.677, -14.225], [2.473, 4.207, -14.075], [5.022, 4.404, -13.955], [0.01, 4.355, -11.627], [3.785, 6.536, -11.611], [1.263, 6.538, -11.61], [5.04, 8.727, -11.618], [1.271, 2.172, -11.611], [3.775, 2.18, -11.612], [2.527, 8.719, -11.608], [2.522, 4.359, -11.593], [3.783, 6.54, -10.51], [1.261, 6.54, -10.509], [5.038, 8.716, -10.516], [3.78, 2.176, -10.511], [1.264, 2.171, -10.509], [2.522, 8.716, -10.504], [2.52, 4.357, -10.491], [5.039, 4.357, -10.497], [3.78, 5.088, -10.017], [0.004, 7.266, -10.022], [1.26, 5.089, -10.017], [0.006, 2.899, -10.027], [2.522, 7.262, -10.019], [1.261, 0.718, -10.023], [3.782, 0.722, -10.024], [2.521, 2.9, -10.02], [3.78, 5.088, -8.467], [0.001, 7.268, -8.476], [1.263, 5.087, -8.466], [2.517, 7.266, -8.474], [1.26, 0.725, -8.478], [0.002, 2.906, -8.475], [2.52, 2.904, -8.475], [3.777, 0.723, -8.478], [5.039, 5.815, -7.958], [5.036, 1.451, -7.965], [2.522, 5.815, -7.958], [3.777, 7.992, -7.962], [3.778, 3.632, -7.962], [1.259, 7.995, -7.962], [2.518, 1.451, -7.964], [1.261, 3.631, -7.962], [5.038, 5.814, -6.418], [0.006, 1.448, -6.423], [3.783, 7.992, -6.421], [2.521, 5.814, -6.417], [3.783, 3.632, -6.421], [1.265, 7.991, -6.423], [1.264, 3.632, -6.421], [2.523, 1.447, -6.422], [1.261, 6.54, -5.904], [0.006, 4.36, -5.907], [2.523, 4.358, -5.908], [3.78, 6.541, -5.904], [0.006, -0.005, -5.905], [2.524, 8.715, -5.906], [3.783, 2.177, -5.909], [1.263, 2.177, -5.908], [1.265, 6.544, -4.366], [2.514, 4.365, -4.368], [3.783, 6.538, -4.366], [5.033, 4.361, -4.368], [2.517, -0.002, -4.367], [3.773, 2.18, -4.37], [-0.004, 0.0, -4.367], [1.257, 2.176, -4.368], [3.774, 5.086, -3.852], [1.255, 5.09, -3.854], [0.004, 7.269, -3.856], [3.774, 0.728, -3.853], [2.526, 7.266, -3.853], [1.256, 0.724, -3.854], [-0.002, 2.906, -3.854], [2.514, 2.911, -3.857], [3.777, 5.088, -2.313], [1.259, 5.088, -2.313], [0.0, 7.268, -2.313], [3.777, 0.727, -2.313], [2.518, 7.268, -2.313], [1.259, 0.727, -2.313], [0.0, 2.907, -2.313], [2.518, 2.907, -2.313], [0.0, 5.814, -1.799], [2.518, 5.814, -1.799], [1.259, 7.995, -1.799], [0.0, 1.454, -1.799], [3.777, 7.995, -1.799], [2.518, 1.454, -1.799], [1.259, 3.634, -1.799], [3.777, 3.634, -1.799], [0.0, 5.814, -0.257], [2.518, 5.814, -0.257], [1.259, 7.995, -0.257], [0.0, 1.454, -0.257], [3.777, 7.995, -0.257], [2.518, 1.454, -0.257], [1.259, 3.634, -0.257], [3.777, 3.634, -0.257], [1.259, 6.541, 0.257], [3.777, 6.541, 0.257], [2.518, 8.722, 0.257], [1.259, 2.18, 0.257], [0.0, 0.0, 0.257], [3.777, 2.18, 0.257], [2.518, 4.361, 0.257], [0.0, 4.361, 0.257], [1.259, 6.541, 1.799], [3.777, 6.541, 1.799], [2.518, 8.722, 1.799], [1.259, 2.18, 1.799], [0.0, 0.0, 1.799], [3.777, 2.18, 1.799], [2.518, 4.361, 1.799], [0.0, 4.361, 1.799], [2.518, 7.268, 2.313], [0.0, 7.268, 2.313], [3.777, 0.727, 2.313], [2.518, 2.907, 2.313], [1.259, 0.727, 2.313], [0.0, 2.907, 2.313], [3.777, 5.088, 2.313], [1.259, 5.088, 2.313], [2.518, 7.268, 3.854], [0.003, 7.271, 3.851], [3.777, 0.727, 3.852], [2.518, 2.904, 3.853], [1.261, 0.725, 3.855], [0.001, 2.903, 3.853], [3.776, 5.091, 3.853], [1.26, 5.088, 3.856], [0.001, 1.45, 4.369], [2.518, 5.816, 4.367], [2.519, 1.452, 4.366], [1.261, 7.995, 4.367], [3.777, 3.634, 4.363], [1.259, 3.632, 4.364], [0.001, 5.818, 4.367], [3.778, 7.995, 4.367], [0.005, 1.453, 5.906], [2.525, 1.456, 5.904], [3.784, 3.635, 5.902], [2.524, 5.819, 5.907], [0.006, 5.818, 5.906], [1.265, 7.998, 5.905], [1.266, 3.637, 5.902], [3.783, 7.996, 5.906], [5.041, 8.722, 6.419], [3.785, 6.546, 6.422], [1.263, 6.544, 6.423], [2.525, 0.002, 6.419], [1.264, 2.183, 6.417], [3.783, 2.185, 6.416], [2.526, 4.363, 6.418], [0.006, 4.363, 6.416], [1.263, 6.539, 7.962], [2.519, 8.724, 7.962], [0.005, 8.723, 7.96], [3.778, 6.539, 7.965], [1.262, 2.182, 7.959], [2.521, 4.362, 7.958], [3.779, 2.185, 7.956], [0.002, 4.36, 7.958], [2.517, 7.272, 8.469], [0.005, 7.268, 8.471], [3.778, 0.731, 8.467], [3.779, 5.085, 8.475], [0.005, 2.908, 8.473], [1.261, 5.085, 8.472], [1.263, 0.729, 8.469], [2.519, 2.91, 8.473], [3.782, 5.089, 10.02], [3.78, 0.729, 10.013], [2.521, 7.269, 10.021], [0.003, 7.265, 10.022], [1.264, 5.088, 10.02], [0.004, 2.909, 10.019], [2.522, 2.911, 10.02], [1.265, 0.729, 10.021], [3.782, 7.997, 10.493], [2.523, 5.815, 10.507], [0.006, 5.812, 10.509], [1.262, 7.998, 10.499], [3.782, 3.636, 10.502], [5.04, 1.454, 10.505], [2.523, 1.457, 10.507], [1.261, 3.636, 10.506], [3.783, 7.986, 11.595], [2.529, 5.819, 11.608], [0.004, 5.813, 11.61], [3.784, 3.634, 11.605], [5.039, 1.454, 11.606], [2.53, 1.456, 11.608], [1.263, 3.64, 11.609], [1.265, 8.001, 11.63], [1.206, 7.977, 13.972], [3.69, 8.176, 14.094], [3.946, 3.707, 14.241], [1.725, 1.441, 15.088], [3.594, 5.933, 15.014], [4.359, 1.517, 15.055], [1.145, 5.958, 15.16], [0.243, 3.967, 16.186], [2.651, 8.301, 16.273], [2.696, 3.436, 16.273], [0.118, 7.866, 16.432], [0.991, 1.578, 17.411], [1.877, 5.908, 17.42], [4.259, 5.806, 17.394], [3.631, 1.425, 17.415], [1.728, 3.671, 18.572], [1.129, 8.019, 18.622], [4.311, 3.485, 18.626], [3.546, 7.805, 18.739], [0.241, 5.894, 19.62], [2.622, 1.565, 19.644], [2.758, 5.472, 19.999], [0.104, 1.081, 19.973], [1.027, 3.561, 20.879], [1.794, 7.883, 20.991], [4.247, 7.695, 21.046], [3.646, 3.348, 20.995], [1.74, 5.561, 22.224], [1.112, 1.222, 22.202], [4.393, 5.458, 22.199], [3.508, 1.067, 22.207]]}}], "notes_on_the_results": {"notes": ["at hole barriers under 0.59 eV the Fermi level is inside r²SCAN's own valence band, whose holes may hold the barrier up", "the search could add or remove atoms at the chemical potentials given, as if from a reservoir, and the interface energy includes what that gained; had the two crystals been their only source, with pure elements left over, the same cells would give 0.98 J/m², or less if those elements reacted in turn"]}, "run_times": ["structure search with the learned potential PET-MAD, 2 runs (234 atoms): 1,102 to 1,971 s each on 16 vCPUs (AMD EPYC).", "r²SCAN relaxation in our DFT code, 2 runs (234 atoms): 554 to 626 s each on 16 vCPUs (Intel Xeon).", "r²SCAN single point in our DFT code, 2 runs (234 atoms): 1,075 to 1,210 s each on 16 vCPUs (Intel Xeon)."]}